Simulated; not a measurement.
{"material": "amorphous SiO₂/largely crystalline HfO₂ with an oxide layer of 75% Mo and 25% La", "family": "dipole layers between amorphous silica and largely crystalline hafnia", "design": {"dopant": "Mo", "codopant": "La", "share": 25}, "added_cations_1e14_per_cm2": {"La": 1.81, "Mo": 5.44}, "method": "Learned potentials made this structure. NEP89 quenched the two films, and PET-MAD relaxed them, and then, with every mass set to 25 u, melted the middle of the stack at 5000 K, held it at 3200 K for 4.5 ps, cooled it to 1400 K in 9 ps and then to 100 K, and relaxed it. r²SCAN at 500 eV (PAW, Γ point, dipole correction) then relaxed it for up to 12 steps, towards 0.12 eV/Å. Atoms tagged 0 stayed where the potentials put them, and those tagged 2 moved as one body. The undoped stacks' and crystalline oxides' values were calculated beforehand in the DFT code, with the same PAW files. A threshold shift is the vacuum step of a blank, which is the same stack with a layer of HfO₂, less this stack's.", "check_against_measurements": "This method missed its check: for six elements, differences between mean shifts were 0.32 V off, where 0.25 was allowed and predicting no change gives 0.44. That supports a large change's direction, and not its size. The other quantities are unchecked. No measured shift was compared for Mo.", "limits": "There is no silicon channel, gate metal or fixed charge, and the layer was put at the interface by hand. The potentials have no explicit long-range electrostatics. PET-MAD's energies favour large dipoles more than r²SCAN's do, so it probably exaggerates differences between layers. The slab's free faces can set its gap. The melt's height is fixed by an assumed volume for each oxide, which the added thickness mostly repeats.", "note": "This is one small glass. Its step scatters from glass to glass by 0.6 to 1.2 V, depending on the layer, so only the mean of many is a prediction. A state's shares are as the DFT code divides it among the atoms, and another division would give other shares.", "zero_of_the_shifts": "The blank only adds HfO₂ to HfO₂, which should shift nothing, yet its vacuum step lies 0.26 ± 0.05 V from that of the stack with no layer, for an unknown cause. So the zero of these shifts is unsure by about that much, and those from the blank were mostly more negative than the measured ones.", "threshold_shift_of_all_cells_V": {"mean": -0.326, "standard_error": 0.084, "cells": 125, "mean_from_the_stack_with_no_layer": -0.053}, "r2SCAN": {"vacuum_step_hafnia_less_silica_eV": -1.955, "slab_gap_eV": 2.176, "highest_filled_state_shares": {"Si": 0.0, "O": 0.95, "Hf": 0.04, "Mo": 0.01, "La": 0.0}, "lowest_empty_state_shares": {"Si": 0.0, "O": 0.38, "Hf": 0.05, "Mo": 0.57, "La": 0.0}, "threshold_shift_V": -0.447, "largest_force_left_eV_per_angstrom": 0.086, "dopants": {"La": {"effective_coordination_number": 3.73, "oxygen_bond_angstrom": 2.312, "share_of_its_oxygens_on_Si": 0.44, "share_of_its_oxygens_on_Hf": 0.22}, "Mo": {"effective_coordination_number": 4.19, "oxygen_bond_angstrom": 1.804, "share_of_its_oxygens_on_Si": 0.15, "share_of_its_oxygens_on_Hf": 0.63}}, "Si_O_Si_bridges": 43, "oxygens_on_one_Si": 10, "O_O_bonds": 0}, "structure_from_the_learned_potentials": {"cell_angstrom": [10.5, 10.5, 30.0], "elements": "Si O O O O O Si Si Si O O Si O O O O Si O Si O O Si Si O O O Si O O Si O O Si Si O Si O Si O O Si Si Si O O O O O Si O O O O O O O O O Si O O O Si O Si O Si O O O Si O Hf Hf Hf O O O O O O O O O O O O Hf Hf Hf O O Hf Hf Hf O Hf Hf O Hf Hf O O O O O Hf O O O Hf Hf O Hf O O O Hf O Hf O O O O O O O O Hf O O O O O O Hf Hf Hf O Hf O O O O O O Mo Mo O O O O Mo La La O O O O Mo O O Mo O O O O Mo O O O O O", "tags": "11100010111010010101100000010100011110001100100101010010101101101001010122221122211221111112112221212121112211112111221221111222221221212221112211111111111111111111111111111", "positions_angstrom": [[0.413, 8.019, 12.662], [8.969, 5.392, 9.666], [4.593, 0.612, 9.776], [1.648, 9.165, 5.403], [3.771, 7.743, 5.025], [7.476, 1.032, 5.666], [10.33, 2.972, 12.295], [8.667, 5.42, 8.079], [7.797, 5.493, 10.777], [4.868, 7.579, 18.917], [3.242, 2.698, 10.986], [5.131, 8.196, 5.812], [3.564, 6.054, 17.052], [7.151, 5.95, 7.96], [3.136, 3.356, 6.969], [7.176, 7.024, 10.963], [9.757, 3.975, 6.057], [8.335, 5.512, 12.35], [4.71, 3.02, 6.941], [6.978, 1.65, 9.994], [1.955, 4.232, 9.194], [0.182, 9.459, 6.019], [2.316, 7.725, 5.722], [6.136, 0.165, 7.688], [9.752, 8.157, 5.682], [8.655, 4.036, 7.246], [6.038, 0.501, 6.129], [9.332, 7.922, 12.343], [9.465, 2.635, 5.252], [2.32, 4.03, 10.78], [4.958, 1.707, 6.003], [1.26, 6.576, 5.302], [10.224, 6.617, 5.867], [2.975, 6.963, 11.23], [0.732, 9.554, 12.372], [7.393, 2.777, 11.095], [2.614, 3.48, 16.328], [5.891, 5.716, 6.971], [1.317, 1.88, 8.27], [0.708, 3.971, 6.774], [5.768, 1.286, 8.932], [3.661, 1.111, 11.018], [0.189, 0.71, 8.429], [9.818, 6.382, 7.438], [0.914, 3.976, 11.594], [0.458, 9.828, 7.595], [9.933, 0.17, 5.303], [4.405, 0.656, 12.357], [9.016, 1.282, 6.02], [8.987, 2.838, 11.34], [6.062, 6.858, 5.796], [10.405, 0.3, 9.972], [9.345, 1.273, 7.64], [4.539, 5.926, 7.862], [3.399, 7.474, 9.713], [2.402, 7.455, 7.332], [2.337, 0.228, 10.746], [9.585, 5.311, 5.129], [0.842, 0.259, 11.316], [3.161, 5.336, 11.242], [4.741, 8.423, 7.383], [3.858, 7.764, 12.308], [4.288, 7.469, 17.383], [5.104, 2.772, 8.485], [7.944, 7.127, 12.442], [5.697, 9.625, 5.306], [1.774, 3.389, 7.839], [1.382, 7.157, 11.69], [5.662, 4.224, 6.371], [6.703, 2.653, 12.59], [3.788, 7.325, 8.139], [7.014, 7.723, 13.619], [4.38, 4.549, 24.535], [7.88, 9.802, 24.553], [6.13, 1.885, 23.438], [7.88, 0.77, 23.161], [2.558, 7.552, 21.32], [8.809, 5.868, 15.085], [6.132, 8.507, 24.922], [4.381, 3.296, 22.95], [7.884, 8.551, 22.968], [0.904, 5.161, 15.445], [9.286, 0.598, 17.483], [6.128, 5.697, 24.968], [6.127, 0.451, 24.974], [9.802, 9.791, 21.078], [5.173, 3.529, 17.199], [9.614, 6.362, 19.497], [4.39, 3.721, 20.864], [4.308, 8.678, 20.808], [9.685, 7.37, 21.307], [4.38, 0.769, 23.153], [7.443, 3.796, 17.491], [6.981, 6.836, 15.584], [4.379, 9.804, 24.55], [0.88, 0.77, 23.154], [0.88, 4.551, 24.54], [7.857, 3.454, 20.829], [4.382, 8.549, 22.966], [5.962, 0.885, 19.641], [7.878, 4.549, 24.538], [2.744, 4.747, 21.32], [2.63, 0.453, 24.971], [5.964, 9.894, 21.079], [6.225, 2.137, 21.299], [7.937, 7.531, 19.407], [2.632, 7.139, 23.447], [9.626, 3.257, 24.913], [0.944, 10.07, 19.36], [10.072, 0.114, 14.962], [6.28, 6.122, 19.634], [2.563, 0.965, 19.724], [9.633, 8.51, 24.924], [7.819, 8.892, 20.905], [3.958, 10.426, 15.263], [7.352, 2.464, 19.044], [7.88, 6.025, 23.155], [9.629, 1.888, 23.442], [0.511, 7.656, 14.302], [9.631, 7.14, 23.448], [2.632, 5.698, 24.968], [2.497, 9.928, 21.177], [9.335, 3.674, 17.144], [10.037, 4.735, 20.577], [6.237, 4.723, 21.173], [2.631, 3.258, 24.906], [0.875, 3.297, 22.956], [9.631, 0.453, 24.975], [2.63, 1.886, 23.436], [7.879, 3.298, 22.953], [6.826, 5.771, 17.265], [9.63, 5.698, 24.968], [0.882, 6.022, 23.154], [7.844, 10.428, 19.585], [0.88, 8.548, 22.966], [9.746, 0.765, 19.582], [0.88, 9.804, 24.549], [6.131, 7.14, 23.446], [6.129, 3.255, 24.907], [1.208, 3.673, 20.824], [6.052, 7.408, 21.253], [4.327, 2.158, 19.505], [4.381, 6.022, 23.149], [2.63, 8.51, 24.92], [2.399, 3.973, 18.916], [5.358, 7.859, 16.198], [3.961, 10.413, 16.992], [3.578, 4.234, 17.57], [3.216, 8.7, 17.259], [0.816, 2.093, 19.436], [8.492, 8.317, 16.075], [6.108, 5.256, 14.459], [0.984, 8.729, 20.837], [4.994, 9.317, 13.352], [0.298, 2.655, 15.845], [2.621, 2.149, 21.352], [7.326, 0.196, 15.221], [10.237, 6.665, 17.423], [2.675, 1.004, 17.51], [6.197, 3.469, 14.201], [9.368, 2.06, 21.183], [7.971, 4.94, 19.3], [8.76, 10.15, 15.983], [4.154, 10.125, 19.327], [0.867, 7.578, 19.501], [6.838, 4.219, 10.554], [5.579, 0.465, 17.467], [10.359, 6.478, 15.64], [7.257, 2.984, 15.536], [4.679, 2.834, 14.484], [10.051, 3.255, 13.837], [4.731, 4.954, 19.237], [0.56, 1.529, 12.228]]}, "structure_after_r2SCAN": {"cell_angstrom": [10.5, 10.5, 30.0], "elements": "Si O O O O O Si Si Si O O Si O O O O Si O Si O O Si Si O O O Si O O Si O O Si Si O Si O Si O O Si Si Si O O O O O Si O O O O O O O O O Si O O O Si O Si O Si O O O Si O Hf Hf Hf O O O O O O O O O O O O Hf Hf Hf O O Hf Hf Hf O Hf Hf O Hf Hf O O O O O Hf O O O Hf Hf O Hf O O O Hf O Hf O O O O O O O O Hf O O O O O O Hf Hf Hf O Hf O O O O O O Mo Mo O O O O Mo La La O O O O Mo O O Mo O O O O Mo O O O O O", "tags": "11100010111010010101100000010100011110001100100101010010101101101001010122221122211221111112112221212121112211112111221221111222221221212221112211111111111111111111111111111", "positions_angstrom": [[0.337, 7.939, 12.534], [8.982, 5.331, 9.651], [4.463, 0.606, 9.646], [1.648, 9.165, 5.403], [3.771, 7.743, 5.025], [7.476, 1.032, 5.666], [10.266, 2.92, 12.177], [8.667, 5.42, 8.079], [7.723, 5.382, 10.658], [4.619, 7.343, 18.578], [3.17, 2.651, 10.95], [5.131, 8.196, 5.812], [3.378, 5.845, 16.681], [7.151, 5.95, 7.96], [3.136, 3.356, 6.969], [7.096, 6.907, 10.814], [9.757, 3.975, 6.057], [8.218, 5.389, 12.236], [4.71, 3.02, 6.941], [6.948, 1.499, 9.927], [1.936, 4.247, 9.183], [0.182, 9.459, 6.019], [2.316, 7.725, 5.722], [6.136, 0.165, 7.688], [9.752, 8.157, 5.682], [8.655, 4.036, 7.246], [6.038, 0.501, 6.129], [9.279, 7.772, 12.141], [9.465, 2.635, 5.252], [2.288, 4.009, 10.76], [4.958, 1.707, 6.003], [1.26, 6.576, 5.302], [10.224, 6.617, 5.867], [2.978, 6.924, 11.209], [0.581, 9.499, 12.33], [7.405, 2.67, 10.936], [2.431, 3.263, 15.934], [5.891, 5.716, 6.971], [1.317, 1.88, 8.27], [0.708, 3.971, 6.774], [5.707, 1.252, 8.888], [3.623, 1.076, 10.957], [0.189, 0.71, 8.429], [9.818, 6.382, 7.438], [0.87, 3.946, 11.56], [0.458, 9.828, 7.595], [9.933, 0.17, 5.303], [4.497, 0.643, 12.219], [9.016, 1.282, 6.02], [9.001, 2.747, 11.136], [6.062, 6.858, 5.796], [10.395, 0.302, 9.965], [9.345, 1.273, 7.64], [4.539, 5.926, 7.862], [3.408, 7.453, 9.71], [2.402, 7.455, 7.332], [2.318, 0.137, 10.813], [9.585, 5.311, 5.129], [0.805, 0.216, 11.315], [3.144, 5.294, 11.246], [4.741, 8.423, 7.383], [3.863, 7.7, 12.292], [4.067, 7.272, 17.03], [5.104, 2.772, 8.485], [7.879, 7.011, 12.277], [5.697, 9.625, 5.306], [1.774, 3.389, 7.839], [1.379, 7.142, 11.601], [5.662, 4.224, 6.371], [6.732, 2.534, 12.424], [3.788, 7.325, 8.139], [6.964, 7.607, 13.455], [4.129, 4.323, 24.186], [7.629, 9.576, 24.204], [5.878, 1.659, 23.09], [7.629, 0.544, 22.812], [2.323, 7.346, 20.987], [8.666, 5.703, 14.855], [5.88, 8.282, 24.574], [4.13, 3.07, 22.602], [7.632, 8.325, 22.619], [0.74, 4.97, 15.191], [9.02, 0.443, 17.149], [5.876, 5.471, 24.619], [5.875, 0.225, 24.626], [9.551, 9.571, 20.763], [4.939, 3.283, 16.872], [9.36, 6.121, 19.184], [4.131, 3.492, 20.513], [4.068, 8.439, 20.452], [9.393, 7.157, 20.967], [4.129, 0.543, 22.804], [7.237, 3.563, 17.2], [6.835, 6.661, 15.36], [4.128, 9.578, 24.201], [0.628, 0.544, 22.805], [0.628, 4.325, 24.192], [7.603, 3.226, 20.507], [4.131, 8.323, 22.618], [5.735, 0.641, 19.301], [7.627, 4.323, 24.19], [2.482, 4.522, 20.945], [2.379, 0.228, 24.622], [5.714, 9.657, 20.726], [5.996, 1.898, 20.961], [7.687, 7.288, 19.05], [2.38, 6.913, 23.099], [9.375, 3.031, 24.565], [0.678, 9.833, 19.031], [9.759, -0.034, 14.632], [6.029, 5.884, 19.296], [2.313, 0.74, 19.372], [9.382, 8.284, 24.575], [7.584, 8.635, 20.554], [3.723, 10.298, 14.981], [7.149, 2.211, 18.73], [7.629, 5.799, 22.806], [9.378, 1.662, 23.094], [0.398, 7.534, 14.157], [9.38, 6.914, 23.1], [2.38, 5.472, 24.619], [2.255, 9.703, 20.827], [9.122, 3.485, 16.885], [9.79, 4.504, 20.272], [5.978, 4.491, 20.846], [2.38, 3.032, 24.557], [0.624, 3.071, 22.608], [9.38, 0.227, 24.626], [2.379, 1.66, 23.088], [7.628, 3.072, 22.604], [6.616, 5.54, 16.986], [9.378, 5.472, 24.62], [0.63, 5.796, 22.806], [7.608, 10.16, 19.233], [0.629, 8.322, 22.618], [9.48, 0.545, 19.266], [0.629, 9.578, 24.2], [5.879, 6.914, 23.098], [5.878, 3.03, 24.559], [0.954, 3.436, 20.469], [5.808, 7.176, 20.911], [4.098, 1.898, 19.202], [4.13, 5.796, 22.801], [2.379, 8.284, 24.572], [2.186, 3.706, 18.539], [5.203, 7.699, 15.925], [3.737, 10.212, 16.705], [3.363, 4.019, 17.201], [2.984, 8.484, 16.887], [0.563, 1.859, 19.082], [8.369, 8.143, 15.875], [6.007, 5.112, 14.216], [0.744, 8.524, 20.501], [5.053, 9.295, 13.241], [0.116, 2.438, 15.614], [2.363, 1.922, 21.002], [7.003, -0.131, 14.886], [10.047, 6.413, 17.197], [2.436, 0.807, 17.197], [6.066, 3.33, 13.958], [9.134, 1.834, 20.857], [7.725, 4.703, 19.013], [8.488, 9.966, 15.676], [3.891, 9.878, 18.963], [0.632, 7.334, 19.221], [6.814, 4.088, 10.378], [5.366, 0.263, 17.162], [10.218, 6.294, 15.413], [7.026, 2.696, 15.313], [4.496, 2.776, 14.084], [9.823, 3.184, 13.682], [4.495, 4.703, 18.886], [0.548, 1.499, 12.227]]}, "run_times": ["melt and quench of 2 cells with the learned potential PET-MAD, 64 runs (173 atoms): 2,351 to 5,609 s each on 4 vCPUs (AMD EPYC, Intel Xeon).", "r²SCAN relaxation, 127 runs (173 atoms): 161 to 933 s each on 16 vCPUs (AMD EPYC, Intel Xeon).", "HSE06 single point, 4 runs (173 atoms): 524 to 1,061 s each on 16 vCPUs (AMD EPYC, Intel Xeon)."]}